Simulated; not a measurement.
{"formula": "MgGaVO4", "space_group": "Imma", "property": "band gap and magnetic moments under pressure", "method": {"name": "r²SCAN+U (U = 1 eV on V), from cells of slightly less and more volume with the shape and atoms relaxed, at 0 K", "program": "dft", "known_error": "In our tests of r²SCAN on nine mostly stiff crystals without moments, the gap's dE/d ln V was on average 1.0 eV from the measured one and its dE/dP 7 meV per GPa, though a soft crystal's error per GPa can be many times that, and those tests say nothing of a magnet's slopes."}, "notes": ["The remaining notes are on the crystal's structure and ground state.", "In our tests on oxides, the gap in r²SCAN with a U missed measured ones by 0.5 eV on average, and was about as often too wide as too narrow.", "r²SCAN+U can choose the wrong magnetic order, or give one to a crystal that really has none."], "caution": "Some of these results are doubtful; see the notes after them.", "values": {"gap_slope_with_pressure_meV_per_GPa": -5.0, "gap_slope_with_log_volume_eV": 0.96, "least_direct_gap_slope_with_log_volume_eV": 0.34, "log_moment_slope_with_log_volume": 0.24, "hydrostatic_bulk_modulus_GPa": 194}, "structure": {"cell": {"a": 5.899, "b": 5.883, "c": 8.304}, "sites": [["Mg", "4c", 0.25, 0.25, 0.25], ["Ga", "4e", 0, 0.25, 0.6313], ["V", "4a", 0, 0, 0], ["O", "8h", 0, 0.0076, 0.238], ["O", "8i", 0.2418, 0.25, 0.0015]], "relaxed_in": "r²SCAN+U (U = 1 eV on V)", "starting_structure": "a calculated one from the Alexandria database"}, "ground_state": {"method": "r²SCAN+U", "program": "dft", "energy_above_hull_meV_per_atom": 0, "band_gap_eV": 1.45, "magnetic_order": "antiferromagnetic"}, "notes_on_the_results": {"notes": ["With 2% less and more volume (steps of 0.02 in ln V), and the shape and atoms relaxed, in the same magnetic order, the pressure changes by +4.04 and −3.71 GPa, which is a bulk modulus of 194 GPa. Each 1% of volume changes a by 0.32%, b by 0.39% and c by 0.29%.", "The r²SCAN+U gap changes by −20 meV when squeezed and by +19 meV when stretched, so dE/d ln V is 0.96 eV and dE/dP is −5.0 meV per GPa.", "The least direct gap changes by −7 meV when squeezed and by +7 meV when stretched, so its dE/d ln V is 0.34 eV and its dE/dP is −1.8 meV per GPa.", "The integral of the spin density's size, which is 0.29 μB per atom, changes by −0.49% when squeezed and by +0.48% when stretched, so d ln m/d ln V is 0.24.", "Its elastic constants didn't settle whether the structure is mechanically stable, and these results are for it with its symmetry kept.", "A slope of under 1 eV in the volume is within the method's error, so even its sign is unsure."]}, "run_times": {"this_property": ["r²SCAN+U relaxation in a fixed cell, 7 runs (28 atoms, 192 k-points, spin-polarised): from 43 s (1 step) to 1.9 min (5 steps) on 16 vCPUs (AMD EPYC), summing to 8.2 min.", "r²SCAN+U single point with band energies, 3 runs (28 atoms, 192 k-points, bands at 40 k-points, spin-polarised): 28 to 68 s each on 16 vCPUs (AMD EPYC), summing to 2.1 min.", "Together these used 2.7 vCPU-hours."]}}